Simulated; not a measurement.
{"formula": "NaLuS2", "space_group": "R-3m", "property": "point defect", "of": {"defect": "Zr on Lu's site"}, "method": {"name": "HSE06 supercell at one k-point, with the atoms held where r²SCAN left them after a search in PBEsol, and corrected for its size", "program": "VASP 6.6.1, with our DFT code for the band gap and the permittivities, and pydefect 0.10.1 for the correction"}, "notes": ["Charges from +1 to −3 were calculated, in a supercell of 48 atoms whose images lie 10.4 Å apart. There, at one mean-value k-point, away from Γ, VASP relaxed 18 defect structures with PBEsol, and then, with r²SCAN, the best at each charge that the defect held. A relaxation stops, often at its first step in the second functional, once it is predicted to gain under 4 meV more in the first or 8 meV in the second, and that gain is counted. One that runs out of steps may have up to 50 meV left. The size correction (after Kumagai and Oba) uses a static permittivity of 8.2 to 14.1 by axis.", "VASP then ran HSE06 on five of the defect's structures and on the perfect cell, with the atoms held. Those are the states that were stable in r²SCAN or might become so, with any other spin that lay lowest in PBEsol but that neither of the two could hold, and the hybrid hasn't tested any other charge. The valence-band top is the perfect cell's highest level, moved by r²SCAN's step from its k-point to the true top, and the gap of 3.3 eV is HSE06's by our DFT code.", "Where Zr has a partly filled d or f shell, its levels are less sure, since its structures and spins come from semilocal functionals, and a hybrid too can misplace such a shell.", "Each charge's spin was chosen at a k-point that splits degenerate levels, and in PBEsol unless another came close there, so a higher one may be the true one. Only the nearest neighbours are listed, so longer bonds may be left out.", "The remaining notes are on the crystal's structure and ground state.", "The gap in r²SCAN is typically 20 to 30% too narrow, by our tests."], "caution": "Some of these results are doubtful; see the notes after them.", "values": {"host_band_gap_eV": 3.28, "stable_charges": [1, 0, -1], "further_charges_may_be_stable": true, "transition_levels": [{"charges": "+1/0", "above_valence_band_eV": 2.5, "below_conduction_band_eV": 0.78}, {"charges": "0/-1", "above_valence_band_eV": 3.17, "below_conduction_band_eV": 0.11}]}, "structure": {"cell": {"a": 3.886, "c": 19.825}, "sites": [["Na", "3a", 0, 0, 0], ["Lu", "3b", 0, 0, 0.5], ["S", "6c", 0, 0, 0.2414]], "relaxed_in": "r²SCAN", "starting_structure": "a measured one from the Crystallography Open Database"}, "ground_state": {"method": "r²SCAN", "program": "our DFT code", "energy_above_hull_meV_per_atom": 0, "magnetic_order": "none"}, "notes_on_the_results": {"notes": ["As the Fermi level rises through the gap, the defect's charge goes from +1 to 0, then −1. (+1/0) lies 2.50 eV above the valence-band top and 0.78 eV below the conduction-band bottom. (0/−1) lies 3.17 eV above the valence-band top and 0.11 eV below the conduction-band bottom.", "Counting from the valence-band top, the study from r²SCAN's energies, in the same gap, has (+1/0) at 2.27 eV. That study's energy at a charge of 0 isn't plain r²SCAN's, whose self-interaction tends to spread a carrier. The trapped electron's energy is taken from its orbital, as calculated in the same structure without that carrier. Not all of that study's levels are settled.", "At a charge of +1, it has 6 S at 2.60 Å, where Lu had 6 S at 2.69 Å. At a charge of 0, with one unpaired electron and 83% of the atoms' spin on one Zr, it has 6 S at 2.62 to 2.66 Å, where Lu had 6 S at 2.69 Å. At a charge of −1, with two unpaired electrons and 74% of the atoms' spin on one Zr, it has 6 S at 2.68 to 2.72 Å, where Lu had 6 S at 2.69 Å.", "With self-interaction taken out, the study in r²SCAN traps an electron 1.01 eV from the conduction-band bottom, at a charge of 0. Methods can differ by half an eV or more on such a carrier, even on one structure.", "No starting structure put a second electron into the first one's distortion, so a state with two may lie lower than any here, which would deepen its level or add one.", "The level (0/−1) lies so near the conduction-band bottom that the charge −1 may not be stable. HSE06 often makes so wide a gap too narrow, by a few tenths of an eV or, in the widest, by over 2 eV, so levels may lie further from one edge or both than is given, and one just inside the true gap may be missed."], "on_the_method": {"known_error": "Twenty donors' levels were 0.13 eV from measured ones on average, but the eight deeper than 0.1 eV were 0.3 off and the worst 1.2."}}, "run_times": {"this_property": ["Our DFT code, r²SCAN single point (4 atoms, 108 k-points): 4 s on 4 vCPUs (Intel Xeon).", "Our DFT code, HSE06 single point (4 atoms, 108 k-points): 8 s on 16 vCPUs (AMD EPYC).", "Our DFT code, r²SCAN single point with band energies (4 atoms, 256 k-points, bands at 4 k-points): 8 s on 4 vCPUs (Intel Xeon).", "Our DFT code, r²SCAN DFPT Γ-point phonons, permittivity and Born charges with their ground state (4 atoms, 108 k-points, further k-points of its own for the field's response): 42 s on 4 vCPUs (Intel Xeon).", "pydefect, finite-size charge corrections, 28 runs: 2 to 4 s each on 4 vCPUs, summing to 69 s.", "Its runs, timed or not, include those on the perfect crystal, and the semilocal search for the defect's structures."]}}